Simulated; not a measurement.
{"formula": "CoNiGe2", "space_group": "Pmc2_1", "property": "plasma frequency and Fermi velocity", "method": {"name": "r²SCAN", "program": "The DFT code and BoltzTraP2 26.3.1", "known_error": "In our tests on 28 metals, its plasma frequencies missed the measured ones by 13% in the median and were mostly too high, most of all in the magnets Fe and FeSn, at 1.7 and 2.6 times the measured."}, "notes": ["BoltzTraP2 interpolated the bands from 2880 irreducible k-points. The sums over the Fermi surface are at 300 K, without spin–orbit coupling. The plasma frequency is Drude's, unscreened. All electrons are taken to have one mean free path λ, which isn't calculated. Correlations that make electrons heavier are left out.", "These are the figures of the magnetic order that is given, and can change much with that order.", "The remaining notes are on the crystal's structure and ground state.", "r²SCAN puts the magnetic metals Cr, Fe and Co too low in energy beside many of their compounds, so one that has been made can seem unstable, most of all where that element is among its competing phases."], "caution": "The crystal's structure or ground state is in some doubt; see the notes after the results.", "structure": {"cell": {"a": 3.395, "b": 5.9, "c": 5.233}, "sites": [["Co", "2a", 0, 0.049, 0], ["Ni", "2b", 0.5, 0.4442, 0.0082], ["Ge", "2a", 0, 0.326, 0.3133], ["Ge", "2b", 0.5, 0.1618, 0.6989]], "relaxed_in": "r²SCAN", "starting_structure": "a guess, made by putting other elements into another crystal's structure, and relaxing or resizing it with learned potentials"}, "values": {"plasma_frequency_eV": 2.64, "rms_fermi_velocity_1e5_m_per_s": 3.95, "resistivity_times_mean_free_path_1e-16_ohm_m2": 31.7, "lowest_plasma_frequency_eV": 1.95, "highest_plasma_frequency_eV": 3.57, "resistivity_times_mean_free_path_along_best_axis_1e-16_ohm_m2": 18.7, "resistivity_times_mean_free_path_along_worst_axis_1e-16_ohm_m2": 50.8}, "ground_state": {"method": "r²SCAN", "program": "dft", "energy_above_hull_meV_per_atom": 4, "magnetic_order": "antiferromagnetic", "kind_of_order_is_decided_in_this_method": false}, "notes_on_the_results": {"notes": ["The plasma frequency is 3.57 eV along a, 2.09 along c and 1.95 along b, with a root mean square of 2.64. On their own k-mesh, these sums have 0.22 states per eV and atom at the Fermi level.", "The resistivity times λ is 18.7 × 10⁻¹⁶ Ω m² along a, 46.8 along c and 50.8 along b, with a harmonic mean of 31.7.", "The remaining notes are on the crystal's structure and ground state.", "The magnetic order is undecided, since the lowest states are too close to rank with confidence. DFT often gives a metal weak moments that the real one lacks, so this one's may not be real."]}, "run_times": {"this_property": ["r²SCAN single point with band energies, 17 runs (16 atoms, 420 k-points, spin-polarised): from 47 s (bands at 75 k-points) to 2.4 min (bands at 412 k-points) on 16 vCPUs (AMD EPYC), summing to 34 min.", "BoltzTraP2, band interpolation and Boltzmann transport, 5 runs (16 atoms): from 5 s (16 bands, 75 irreducible k-points) to 58 s (20 bands, 2,880 irreducible k-points) on 4 vCPUs (AMD EPYC), summing to 89 s.", "Together these used 9.2 vCPU-hours."]}}